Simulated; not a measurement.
{"formula": "BaCa(CO3)2", "space_group": "P2_1/m", "property": "relaxed structure and formation energy", "method": {"name": "r²SCAN", "program": "dft", "known_error": "On oxides and halides in our tests, it missed measured formation enthalpies by 0.07 eV per atom and volumes by 1% on average. Its competing phases and elements may have used one too. Put on one zero, their energies agreed within 0.13 meV per atom in nine of ten, but about one magnetic run in fifty ended in another state."}, "notes": ["The hull is built from a list of measured and predicted phases of these elements, in the same method. Most of those were relaxed by a learned potential and then loosely by DFT, which in a few left the potential's cell as it was.", "A label such as C1 counts that element's sites, in the structure's order.", "The formation energy is relative to bcc Ba, fcc Ca, graphite and O₂ molecules.", "The gap in r²SCAN is typically 20 to 30% too narrow, by our tests."], "structure": {"cell": {"a": 6.541, "b": 5.249, "c": 8.093, "beta": 106.22}, "sites": [["Ba", "2e", 0.2102, 0.25, 0.3518], ["Ca", "2e", 0.3038, 0.25, 0.8767], ["C", "2e", 0.7478, 0.25, 0.399], ["C", "2e", 0.7531, 0.25, 0.8854], ["O", "2e", 0.6402, 0.25, 0.5086], ["O", "2e", 0.9374, 0.25, 0.8638], ["O", "4f", 0.1923, 0.5382, 0.6538], ["O", "4f", 0.3475, 0.5394, 0.1063]], "relaxed_in": "r²SCAN", "before_relaxation": {"source": "a calculated one from the Materials Project", "space_group": "P2_1", "cell": {"a": 6.706, "b": 5.269, "c": 8.491, "beta": 107.59}, "sites": [["Ba", "2a", 0.2162, 0, 0.3633], ["Ca", "2a", 0.2883, 0.9954, 0.8842], ["C", "2a", 0.2501, 0.4838, 0.6194], ["C", "2a", 0.2512, 0.5047, 0.1173], ["O", "2a", 0.0819, 0.4612, 0.1543], ["O", "2a", 0.1862, 0.2601, 0.6502], ["O", "2a", 0.1906, 0.6823, 0.6835], ["O", "2a", 0.3242, 0.7343, 0.1172], ["O", "2a", 0.3596, 0.507, 0.5181], ["O", "2a", 0.3609, 0.3167, 0.0859]]}}, "values": {"formation_energy_eV_per_atom": -2.445, "energy_above_hull_meV_per_atom": 0, "cohesive_energy_eV_per_atom": 6.08, "band_gap_eV": 5.4, "gap_is_direct": false, "least_direct_gap_eV": 5.44, "density_g_per_cm3": 3.7, "volume_Å3_per_atom": 13.34, "magnetic_order": "none", "dimensions_of_bonding": 3, "is_polar": false, "nearest_neighbours_Å": {"C–O": 1.27, "Ca–O": 2.31, "Ba–O": 2.74}, "neighbours": {"Ba": "11 O at 2.74 to 3.15 Å", "Ca": "7 O at 2.31 to 2.50 Å", "C1 and C2": "3 O at 1.27 to 1.30 Å", "O1": "1 C at 1.28 Å and 3 Ba (1 at 2.74 and 2 at 2.92 Å)", "O2 and O3": "1 C at 1.27 to 1.29 Å, 1 Ca at 2.31 to 2.37 Å and 2 Ba at 2.85 to 3.15 Å", "O4": "1 C at 1.30 Å, 2 Ca at 2.35 and 2.50 Å and 1 Ba at 2.84 Å"}, "shortest_distances_of_other_pairs_Å": {"Ba–C": 3.15, "Ca–Ca": 3.82}, "lowest_mixture_of_other_formulas": [{"formula": "BaCO3", "space_group": "Pnma", "share_of_atoms": 0.5, "formation_energy_eV_per_atom": -2.45, "structure_is_from": "the Materials Project"}, {"formula": "CaCO3", "space_group": "R-3c", "share_of_atoms": 0.5, "formation_energy_eV_per_atom": -2.433, "structure_is_from": "the Materials Project"}], "energy_above_that_mixture_meV_per_atom": -3}, "measured": ["Measured at an unlisted temperature: a = 6.544 Å, b = 5.234 Å, c = 8.092 Å and β = 106.05° (Journal of Research of the National Bureau of Standards - Physics and Chemistry 75A, 197, 1971; COD 9013465). The relaxed volume is 0.2% larger. In the measured cell, the relaxed fractional coordinates put every atom within 0.03 Å of its measured place.", "The measured bulk modulus is 57 ± 3 GPa, at room temperature, by x-ray diffraction under pressure, on natural single crystals and powder (Chuliá-Jordán et al., Scientific Reports, 2022).", "The measured pressure of the first change of structure is about 5.5 GPa, to the monoclinic Pm structure of post-barytocalcite, at room temperature, by x-ray diffraction under pressure, on natural single crystals and powder (Chuliá-Jordán et al., Scientific Reports, 2022).", "Measured: density 3.71 g/cm³ (barytocalcite).", "Measured: density 3.65 g/cm³ (barytocalcite, calculated from X-ray cell).", "Measured: density 3.66 g/cm³ (barytocalcite).", "Measured: volume 13.32 Å³/atom (diffraction)."], "notes_on_the_results": {"notes": ["DFT reaches this structure both by itself and after a learned potential has taken the relaxation's first steps. No distortion of lower symmetry was looked for, except any that an order of spins or orbitals brings, so the crystal may be unstable against one.", "The crystal's relaxation began in space group P2_1 with 20 atoms in the primitive cell, and ended within 0.03 Å of the higher symmetry of space group P2_1/m.", "Through its 11 O, Ba shares edges with 6 Ba, 4 Ca and 5 C, and corners with 2 Ca and 1 C. Through its 7 O, Ca shares edges with 4 Ba, 2 Ca and 1 C, and corners with 2 Ba and 5 C. Through its 3 O, C1 shares edges with 3 Ba, and corners with 1 Ba and 2 Ca. Through its 3 O, C2 shares edges with 2 Ba and 1 Ca, and corners with 3 Ca.", "Another structure of this formula, a measured one (COD 9009294) in space group P321, lies 3 meV per atom above the crystal, which counts as a tie, and has nearly the same volume.", "The relaxed crystal is itself among the listed phases, one from the Materials Project, and the Materials Project or the COD lists a sample in its space group.", "No moments survive from a start with parallel spins.", "The band gap is indirect, from the zone-boundary point k = (0.5, 0, 0) to the zone-boundary point k = (0.5, 0, −0.5). The least direct gap lies at the zone-boundary point k = (0.5, 0, −0.5). Here k is in the reciprocal axes of the conventional cell."]}, "run_times": {"relaxation_and_ground_state": ["The learned potential PET-MAD, first guess at the structure, which DFT may not use (20 atoms): 17 s on 4 vCPUs (Intel Xeon).", "r²SCAN single point, 2 runs (20 atoms, 36 k-points, spin-polarised): 25 to 26 s each on 4 vCPUs (AMD EPYC).", "r²SCAN single point (20 atoms, 150 k-points): 9 s on 16 vCPUs (AMD EPYC).", "r²SCAN relaxation, 2 runs (20 atoms): 10 s (24 k-points, 7 steps) and 15 s (36 k-points, 8 steps) on 16 vCPUs (AMD EPYC).", "r²SCAN single point with band energies (20 atoms, 36 k-points, bands at 101 k-points): 13 s on 16 vCPUs (AMD EPYC).", "r²SCAN single point with band energies, 2 runs (20 atoms, 36 k-points): 11 s (bands at 20 k-points) and 11 s (bands at 10 k-points) on 4 vCPUs (AMD EPYC).", "Together these used 19 vCPU-minutes."]}}